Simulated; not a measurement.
{"material": "amorphous Al₅₂Hf₄₈ oxide", "family": "amorphous high-κ oxides", "design": {"base": "Hf", "second": "Al", "second_percent": 52, "third": null, "third_percent": 0, "fourth": null, "fourth_percent": 0, "nitrogen": 0}, "nominal_atomic_percent": {"Al": 18.98, "Hf": 17.52, "O": 63.5}, "method": "One cell of this glass, which learned potentials quenched from the melt and DFT then relaxed. One cell's values scatter about the glass's. Springs kept the hot anions from pairing. So fast a quench leaves more disorder than a real glass has, and the composition may really crystallise or unmix. VASP then calculated the cells in r²SCAN+rVV10 at one k-point, without spin. A learned potential proposes how the ions follow a strain or a field, and directions in which it slides are pinned. That can leave one cell's modulus a fifth too high. The moduli are Voigt's averages, an upper bound. Neighbours are counted within 1.32 times the cation's usual distance to its three nearest anions, and their means are over the cations. The mean bond length averages each kind of bond's median. The formation energy is from the elements' crystals and molecules, with no correction. The electrons' responses are plain r²SCAN's. The spectrum is of independent electrons on a finer mesh, with the empty bands raised by HSE06's shift. Tauc's line is fitted where α is 30,000 to 200,000 per cm, and no gap is given where it ends well below the cells' lowest transitions. The index is at 633 nm, from ε∞ in a finite field, with that spectrum's dispersion.", "check_against_measurements": {"summary": "Against measurements on dense films and bulk glasses of oxides and oxynitrides, this method's mean error, and its root-mean-square error in a change, were: density 1% low and 5% (45 cases); Young's modulus 18% low and 21% (29 cases); index 1% high and 3% (34 cases); dielectric constant κ 3% low and 37% (76 cases); Tauc gap 13% low and 23% (31 cases, and 1 with no value). Over amorphous materials of all sorts, they were 1% high and 2% for 50 bond lengths, and 1% high and 13% for 53 coordination numbers. No formation energy or thermal conductivity was compared.", "properties": {"density": {"bar": "met", "least_change_taken_as_resolved": "12%"}, "Young's modulus": {"bar": "missed, with an error in a change of 21% (23% among films), against a bar of 11% and 64% for predicting no change", "least_change_taken_as_resolved": "26%"}, "refractive index": {"bar": "missed, with an error in a change of 4.1% among films, against a bar of 3.5% and 19% for predicting no change", "least_change_taken_as_resolved": "7%"}, "dielectric constant κ": {"bar": "missed, with an error in a change of 37% (45% among films), against a bar of 15% and 90% for predicting no change", "least_change_taken_as_resolved": "57%"}, "Tauc gap": {"bar": "missed, with an error in a change of 23%, against a bar of 9% and 39% for predicting no change", "least_change_taken_as_resolved": "26%"}, "mean bond length": {"bar": "missed, with an error in a change of 2.7% among films, against a bar of 2% and 22% for predicting no change", "least_change_taken_as_resolved": "4%"}, "mean coordination number": {"bar": "missed, with an error in a change of 13% (15% among films), against a bar of 10% and 69% for predicting no change", "least_change_taken_as_resolved": "17%"}}}, "atoms_in_the_cell": {"Al": 20, "Hf": 18, "O": 66}, "density_g_per_cm3": 6.531, "youngs_modulus_gpa": 166.499, "mean_coordination": 5.237, "mean_bond_length_angstrom": 1.965, "formation_energy_ev_per_atom": -3.484, "static_dielectric_constant": 12.308, "refractive_index": 1.887, "tauc_gap_ev": 5.957, "bulk_modulus_gpa": 148.249, "shear_modulus_gpa": 63.413, "electronic_dielectric_constant": 3.481, "hse06_gap_between_levels_at_gamma_ev": 5.616, "failures": [], "structure_from_the_learned_potential": {"cubic_cell_side_angstrom": 10.697, "positions_angstrom": {"Al": [[3.757, 6.646, 4.374], [1.426, 4.37, 0.06], [8.956, 8.235, 4.814], [7.715, 3.871, 7.106], [8.353, 0.979, 2.942], [7.204, 1.864, 9.866], [2.934, 8.677, 2.187], [7.071, 9.648, 6.777], [8.558, 6.545, 2.107], [1.794, 3.956, 5.663], [4.604, 7.921, 6.866], [5.967, 2.369, 4.877], [0.762, 9.469, 5.841], [9.574, 5.492, 9.697], [2.265, 9.916, 7.82], [8.278, 3.899, 1.435], [10.548, 9.059, 2.615], [6.738, 6.706, 10.406], [4.53, 6.165, 1.541], [9.877, 5.439, 5.822]], "Hf": [[8.917, 0.921, 5.794], [7.82, 9.59, 0.784], [10.067, 2.933, 8.287], [3.64, 3.319, 3.323], [6.645, 5.629, 4.211], [2.686, 2.866, 8.345], [1.048, 5.818, 2.803], [4.891, 4.765, 7.201], [4.037, 10.341, 4.955], [0.72, 7.938, 10.584], [0.325, 2.354, 2.898], [4.25, 8.654, 9.909], [7.906, 6.841, 7.522], [1.599, 0.735, 10.456], [4.988, 3.49, 0.228], [1.736, 6.505, 7.951], [9.509, 10.2, 8.776], [4.977, 0.374, 1.28]], "O": [[8.001, 7.222, 3.752], [5.834, 9.561, 0.229], [6.68, 5.216, 7.867], [0.969, 5.432, 6.345], [3.701, 4.608, 1.591], [2.09, 4.809, 9.055], [2.418, 7.352, 3.27], [3.312, 10.338, 0.22], [8.13, 9.667, 5.31], [2.275, 10.444, 5.931], [9.586, 8.992, 10.515], [5.7, 5.487, 0.409], [7.456, 7.575, 1.1], [3.951, 9.951, 2.89], [8.234, 8.788, 8.038], [10.641, 8.893, 4.383], [9.107, 2.814, 6.405], [7.997, 5.141, 5.673], [6.171, 3.185, 6.414], [9.096, 10.018, 2.345], [0.976, 9.738, 9.29], [2.242, 2.701, 10.386], [7.643, 5.004, 2.625], [7.034, 3.197, 0.431], [3.871, 7.704, 1.04], [5.49, 1.523, 10.272], [1.101, 3.958, 1.884], [9.949, 1.044, 4.035], [1.028, 2.95, 7.12], [4.516, 3.681, 8.974], [6.904, 0.42, 1.986], [4.411, 1.62, 4.424], [7.895, 0.45, 7.477], [9.058, 2.486, 2.134], [5.033, 5.829, 5.479], [1.301, 9.123, 1.595], [6.366, 7.915, 6.665], [3.928, 8.23, 5.252], [4.21, 2.204, 1.717], [10.53, 1.306, 9.339], [2.44, 7.689, 9.57], [0.99, 1.091, 1.629], [3.923, 9.208, 7.96], [8.159, 6.484, 9.476], [10.388, 10.51, 6.805], [3.349, 3.627, 6.512], [7.998, 2.897, 8.689], [1.287, 6.106, 0.746], [1.802, 2.739, 4.281], [2.583, 0.876, 8.502], [5.669, 7.484, 9.289], [9.13, 5.33, 0.793], [5.57, 10.383, 6.102], [5.077, 6.548, 3.137], [3.738, 6.476, 7.487], [9.331, 4.972, 7.742], [7.433, 1.538, 4.407], [5.553, 3.792, 3.823], [10.525, 4.005, 9.935], [8.124, 0.381, 10.118], [10.211, 7.329, 2.235], [1.428, 8.385, 7.053], [10.437, 5.066, 4.121], [9.443, 7.178, 6.14], [2.701, 5.072, 4.209], [0.026, 6.745, 9.131]]}}, "structure_relaxed_by_dft": {"cubic_cell_side_angstrom": 10.692, "positions_angstrom": {"Al": [[3.754, 6.647, 4.364], [1.441, 4.369, 0.067], [8.956, 8.232, 4.81], [7.708, 3.864, 7.101], [8.349, 0.972, 2.942], [7.184, 1.86, 9.854], [2.937, 8.678, 2.17], [7.07, 9.641, 6.775], [8.553, 6.539, 2.106], [1.789, 3.947, 5.669], [4.608, 7.919, 6.853], [5.959, 2.369, 4.875], [0.757, 9.464, 5.842], [9.578, 5.487, 9.694], [2.263, 9.91, 7.818], [8.269, 3.894, 1.433], [10.546, 9.06, 2.614], [6.736, 6.697, 10.399], [4.524, 6.161, 1.533], [9.878, 5.426, 5.815]], "Hf": [[8.908, 0.92, 5.79], [7.808, 9.59, 0.786], [10.056, 2.93, 8.291], [3.637, 3.321, 3.331], [6.638, 5.645, 4.213], [2.695, 2.869, 8.344], [1.052, 5.816, 2.796], [4.893, 4.764, 7.2], [4.035, 10.338, 4.952], [0.717, 7.942, 10.578], [0.317, 2.36, 2.9], [4.253, 8.656, 9.898], [7.913, 6.834, 7.52], [1.593, 0.734, 10.451], [4.973, 3.486, 0.226], [1.747, 6.503, 7.955], [9.5, 10.197, 8.776], [4.965, 0.375, 1.284]], "O": [[7.996, 7.222, 3.748], [5.831, 9.566, 0.223], [6.685, 5.214, 7.862], [0.969, 5.425, 6.35], [3.685, 4.609, 1.588], [2.107, 4.81, 9.063], [2.42, 7.352, 3.254], [3.305, 10.325, 0.227], [8.136, 9.662, 5.315], [2.271, 10.436, 5.925], [9.577, 8.996, 10.515], [5.693, 5.477, 0.399], [7.453, 7.566, 1.097], [3.951, 9.948, 2.889], [8.235, 8.782, 8.037], [10.635, 8.895, 4.381], [9.106, 2.815, 6.404], [7.994, 5.136, 5.673], [6.165, 3.182, 6.413], [9.091, 10.015, 2.346], [0.968, 9.735, 9.279], [2.26, 2.696, 10.386], [7.631, 4.998, 2.624], [7.028, 3.187, 0.428], [3.875, 7.702, 1.029], [5.471, 1.525, 10.268], [1.099, 3.951, 1.877], [9.946, 1.037, 4.037], [1.03, 2.948, 7.129], [4.521, 3.682, 8.962], [6.892, 0.419, 1.993], [4.401, 1.623, 4.425], [7.889, 0.452, 7.477], [9.051, 2.483, 2.135], [5.027, 5.838, 5.477], [1.301, 9.121, 1.589], [6.371, 7.907, 6.65], [3.922, 8.228, 5.243], [4.226, 2.208, 1.733], [10.518, 1.309, 9.358], [2.434, 7.703, 9.56], [1.009, 1.099, 1.638], [3.923, 9.202, 7.948], [8.161, 6.471, 9.475], [10.385, 10.51, 6.809], [3.348, 3.63, 6.505], [7.991, 2.891, 8.683], [1.297, 6.107, 0.746], [1.792, 2.744, 4.283], [2.579, 0.873, 8.502], [5.679, 7.486, 9.281], [9.134, 5.326, 0.797], [5.572, 10.374, 6.093], [5.077, 6.548, 3.127], [3.74, 6.479, 7.486], [9.331, 4.967, 7.743], [7.426, 1.533, 4.406], [5.548, 3.799, 3.834], [10.537, 4.006, 9.928], [8.108, 0.38, 10.113], [10.208, 7.325, 2.24], [1.421, 8.378, 7.054], [10.436, 5.043, 4.115], [9.444, 7.168, 6.126], [2.701, 5.079, 4.207], [0.029, 6.744, 9.127]]}}, "run_times": ["melt and quench on the learned potential PET-MAD-S 1.6, 6 runs (96 to 104 atoms): 3,528 to 4,464 s each on 4 vCPUs (Intel Xeon).", "r²SCAN+rVV10 relaxation in VASP, 6 runs (96 to 104 atoms): 186 to 567 s each on 16 vCPUs (AMD EPYC, Intel Xeon).", "r²SCAN response to a field in VASP, 4 runs (96 to 104 atoms): 713 to 1,488 s each on 16 vCPUs (AMD EPYC, Intel Xeon).", "r²SCAN+rVV10 force constants in VASP, 4 runs (96 to 104 atoms): 436 to 509 s each on 16 vCPUs (Intel Xeon).", "r²SCAN+rVV10 elastic constants in VASP, 6 runs (96 to 104 atoms): 634 to 1,159 s each on 16 vCPUs (AMD EPYC, Intel Xeon).", "HSE06 levels in VASP, 4 runs (96 to 104 atoms): 112 to 188 s each on 16 vCPUs (AMD EPYC, Intel Xeon).", "r²SCAN optical spectrum in VASP, 4 runs (96 to 104 atoms): 431 to 825 s each on 16 vCPUs (AMD EPYC, Intel Xeon)."]}